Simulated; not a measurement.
{"formula": "KCN", "space_group": "Pmmn", "property": "relaxed structure and ground state", "method": {"name": "r²SCAN+D3", "program": "dft", "in_general": "The crystal is relaxed with density functional theory in a plane-wave PAW code, using r²SCAN+D3, with spin. That is r²SCAN, a meta-GGA functional, with the D3(BJ) correction for dispersion forces. DFT starts from a learned potential's guess (PET-MAD or PET-OMat) where that lies near the starting structure, and from the starting structure too where the guess goes far. A few collinear magnetic orders are tried wherever a moment survives, and the relaxation keeps the starting symmetry unless such an order lowers it. All this is at 0 K, for perfectly ordered crystals, without zero-point energy, spin–orbit coupling or a Hubbard U. D3 adds an attraction between pairs of atoms, whose strength goes by their elements and their numbers of neighbours. It is used with Becke–Johnson damping and without its three-body term. D4 has one, but its pair terms differ too, since they depend on charges and have other fitted numbers. In the binding between layers, chains or molecules, that difference outweighed the triples in about half of 38 crystals that we compared. For some elements the pairs' strength can change abruptly with the number of neighbours, which put steps of up to 75 meV per atom in the energies of their measured crystals as we scaled the cells. Such steps turned up with Cr, Mn, Fe, Co, Ni, Ge, Mo, Tc, Ru, Pd, In, Sn, W, Re, Tl and Pb, though seldom with some of them.", "caveats": ["At room temperature it is cubic, with its CN ions oriented at random. This is the ordered orthorhombic form that it takes when cold."]}, "values": {"volume_Å3_per_atom": 22.05, "density_g_per_cm3": 1.63, "formation_energy_eV_per_atom": -0.39, "band_gap_eV": 5.62, "least_direct_gap_eV": 5.88, "magnetic_order": "none"}, "structure": {"origin_choice": 2, "cell": {"a": 4.152, "b": 6.023, "c": 5.289}, "sites": [["K", "2a", 0.25, 0.25, 0.223], ["C", "2b", 0.25, 0.75, 0.3622], ["N", "2b", 0.25, 0.75, 0.1413]], "relaxed_in": "r²SCAN+D3", "starting_structure": "a calculated one from the Materials Cloud three-dimensional crystals database, as copied in the data set Massive Atomic Diversity", "before_relaxation": {"space_group": "Pmmn", "origin_choice": 2, "cell": {"a": 4.145, "b": 6.061, "c": 5.267}, "sites": [["K", "2a", 0.25, 0.25, 0.2275], ["C", "2b", 0.25, 0.75, 0.3602], ["N", "2b", 0.25, 0.75, 0.1366]]}}, "notes_on_the_results": {"notes": ["Relaxed KCN: space group Pmmn, 6 atoms in the primitive cell, 22.05 Å³ per atom, 1.63 g/cm³", "Neighbours: K has 4 N (2 at 2.83 and 2 at 3.04 Å) and 4 C (2 at 3.02 and 2 at 3.10 Å). C has 1 N at 1.17 Å and 4 K (2 at 3.02 and 2 at 3.10 Å). N has 1 C at 1.17 Å and 4 K (2 at 2.83 and 2 at 3.04 Å).", "Formation energy: −0.390 eV per atom, from bcc K (space group Im-3m), graphite (space group P6_3/mmc) and N₂ molecules.", "Magnetism: no moments survive from a start with parallel spins.", "Band gap (r²SCAN+D3): 5.62 eV, indirect, from the zone-boundary point k = (0, 0, 0.5) to Γ. The least direct gap is 5.88 eV, at a point near k = (0, 0, 0.23). Here k is in the reciprocal axes of the conventional cell."]}, "run_times": {"this_calculation": ["r²SCAN+D3 single point, 2 runs (6 atoms): 6 s (300 k-points) and 10 s (72 k-points, spin-polarised) on 4 vCPUs (Intel Xeon).", "r²SCAN+D3 relaxation (6 atoms, 72 k-points, 7 steps): 13 s on 4 vCPUs (AMD EPYC).", "r²SCAN+D3 single point with band energies, 2 runs (6 atoms, 72 k-points): 4 s (bands at 25 k-points) and 5 s (bands at 111 k-points) on 4 vCPUs.", "s-dftd3, D3 dispersion energies at several volumes (6 atoms): 1 s on 4 vCPUs (AMD EPYC).", "Together these used 2.6 vCPU-minutes."]}}